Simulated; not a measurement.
{"formula": "YSnBi", "space_group": "Cmcm", "property": "Mössbauer parameters", "of": {"nucleus": "119Sn"}, "method": {"name": "r²SCAN+rVV10", "program": "dft", "known_error": "In our tests its isomer shifts missed 27 measured ones by 0.12 mm/s on average, and its splittings were typically a quarter off, and too large for tin(II)."}, "notes": ["The parameters are for atoms at rest. Velocities are for the γ ray of 23.87 keV. The splitting has the sign of eQVzz, for the excited level's tabulated quadrupole moment Q of −132 mb (Stone, IAEA, INDC(NDS)-0833, 2021).", "The isomer shift is against CaSnO₃ or SnO₂, from the density at the nucleus by a straight line that is fitted to the measured shifts of 27 sites. How well it ranks similar crystals hasn't been tested.", "Spin–orbit coupling is left out, which can move the gradients at and beside Sn and Bi. In our tests it moved some heavy elements' by next to nothing, and Bi's in Bi₂Se₃ by over half.", "Where the asymmetry is near 1, the signs and Vzz's axis say little."], "structure": {"cell": {"a": 4.528, "b": 16.796, "c": 4.39}, "sites": [["Y", "4c", 0, 0.1006, 0.25], ["Sn", "4c", 0, 0.4419, 0.25], ["Bi", "4c", 0, 0.7486, 0.25]], "relaxed_in": "r²SCAN+rVV10", "starting_structure": "a calculated one from the Alexandria database"}, "values": {"sites": {"Sn": {"isomer_shift_mm_per_s": 2.13, "quadrupole_splitting_mm_per_s": 1.45, "Vzz_1e21_V_per_m2": -15.6, "asymmetry": 0.88, "Vzz_axis": "along a"}}}, "ground_state": {"method": "r²SCAN+rVV10", "program": "dft", "energy_above_hull_meV_per_atom": 62, "magnetic_order": "none"}, "notes_on_the_results": {"notes": ["By Löwdin's projections, Sn's valence shell holds 1.44 s and 2.88 p electrons, of which the p orbital along the axis of Vzz holds 1.13 electrons, and the two across it 0.88 each on average. These counts move charge from anions to cations, so they compare only between sites with like neighbours, and to about 0.03 electron. In our tests such counts followed large changes of a gradient, but not always those of about 10%. In a few test crystals an s electron was worth about +3.6 mm/s of shift, and a p electron −0.4."]}, "run_times": {"this_property": ["r²SCAN+rVV10 single point with electric field gradients, 2 runs (6 atoms): 10 s (1,188 k-points) and 14 s (2,376 k-points) on 16 vCPUs (AMD EPYC).", "r²SCAN+rVV10 single point (6 atoms, 512 k-points): 24 s on 4 vCPUs (AMD EPYC).", "Together these used 8.0 vCPU-minutes."]}}